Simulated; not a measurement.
{"formula": "Ba7Ga4As9", "space_group": "Pmmn", "property": "Bader charges", "method": {"name": "r²SCAN+rVV10, with Bader's analysis of the density", "program": "our DFT code", "known_error": "In our tests on over 100 crystals, our DFT code's and VASP's mean charges of an element differed by 0.01 e in the median, and by about 0.3 e at most, in perchlorates, where our DFT code's match a calculation with all the electrons."}, "notes": ["Sites are numbered by element in the order of the structure's list, and are given only where an element's atoms differ by 0.05 e or more.", "A Bader charge is not an oxidation state: in a salt it's usually smaller, and in an alloy it also counts how the atoms share the space.", "Our own script averages the atoms' charges, and gives any maximum of the density on a bond between two like atoms of a non-metal or metalloid to those atoms.", "Electrons between the atoms, as in an electride, count as an atom's unless the density has a maximum there."], "values": {"mean_charges_e": {"Ba": 1.34, "Ga": 0.54, "As": -1.28}, "charges_of_unlike_sites_e": {"Ba1": 1.25, "Ba2": 1.37, "Ba3": 1.34, "As1": -1.28, "As2": -1.09, "As3": -1.1, "As4": -1.52, "As5": -1.25}, "mean_basin_volumes_Å3": {"Ba": 28.6, "Ga": 16.4, "As": 35.7}}, "structure": {"origin_choice": 2, "cell": {"a": 10.184, "b": 16.984, "c": 6.784}, "sites": [["Ba", "2a", 0.25, 0.25, 0.0935], ["Ba", "4e", 0.25, 0.535, 0.0474], ["Ba", "8g", 0.0263, 0.6253, 0.5545], ["Ga", "4e", 0.25, 0.1255, 0.7349], ["Ga", "4f", 0.5731, 0.25, 0.9306], ["As", "2a", 0.25, 0.25, 0.5474], ["As", "2b", 0.25, 0.75, 0.3339], ["As", "2b", 0.25, 0.75, 0.804], ["As", "4e", 0.25, 0.0119, 0.5192], ["As", "8g", 0.0413, 0.1209, 0.9415]], "relaxed_in": "r²SCAN+rVV10", "starting_structure": "a calculated one from the Materials Project"}, "ground_state": {"method": "r²SCAN+rVV10", "program": "our DFT code", "energy_above_hull_meV_per_atom": 0, "magnetic_order": "none"}, "run_times": {"this_property": ["Our DFT code, r²SCAN+rVV10 single point with Bader charges (40 atoms, 80 k-points): 1.7 min on 16 vCPUs (AMD EPYC)."]}}